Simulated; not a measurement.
{"formula": "C4H12N12Na2O6", "space_group": "C2/m", "property": "Seebeck coefficient against doping and temperature", "of": {"carriers": "holes"}, "method": {"name": "Boltzmann equation at a constant relaxation time, on r²SCAN's bands with spin–orbit coupling and without rVV10", "program": "The DFT code and BoltzTraP2 26.3.1", "known_error": "In our only tests with gaps over 1 eV in r²SCAN, on three oxides and TiCoSb, whose gaps reach 2.2 eV, it fell short of all 14 measured coefficients, typically by a third."}, "notes": ["BoltzTraP2 interpolated the bands from 46 k-points that symmetry leaves distinct, and misses further points near the edges by about 1 meV.", "Each mass is that of one parabolic band with as many holes and the same conductivity or Seebeck coefficient.", "The values without an axis are for grains of all orientations side by side. In so low a symmetry the axes are the conductivity's principal ones, which are found anew at each doping and temperature.", "While one sign of carrier conducts, the coefficient depends on how the relaxation time changes with energy, and not on its length. The second set of values has scattering in proportion to the density of states, which in doped crystals missed measurements by more, nearly always falling short, and sometimes had the wrong sign.", "The highest power factor is sought among the dopings of 10¹⁷ to 10²¹ per cm³ that give the coefficient the carriers' own sign, and leave the Fermi level within 0.5 eV of the gap.", "Doping only moves the Fermi level in the static crystal's bands, which is crude at 10²¹ per cm³. Phonon drag and polarons are left out, and whether the crystal can be so doped or so heated isn't calculated.", "The remaining notes are on the crystal's structure and ground state.", "The gap in r²SCAN+rVV10 is typically 20 to 30% too narrow, by our tests."], "caution": "Some of these results are doubtful; see the notes after them.", "structure": {"cell": {"a": 6.698, "b": 14.141, "c": 7.087, "beta": 86.78}, "sites": [["Na", "4g", 0, 0.2484, 0], ["C", "4h", 0, 0.0907, 0.5], ["C", "4h", 0, 0.1929, 0.5], ["O", "4i", 0.3551, 0, 0.2473], ["O", "8j", 0.2537, 0.1326, 0.9742], ["N", "8j", 0.0239, 0.334, 0.589], ["N", "8j", 0.0412, 0.246, 0.6495], ["N", "8j", 0.0918, 0.046, 0.6383], ["H", "8j", 0.0843, 0.4436, 0.697], ["H", "8j", 0.2166, 0.1062, 0.8538], ["H", "8j", 0.2158, 0.4212, 0.9471]], "relaxed_in": "r²SCAN+rVV10", "starting_structure": "a calculated one from the Materials Cloud three-dimensional crystals database, as copied in the data set Massive Atomic Diversity"}, "values": {"net_doping_per_cm3": [1e+18, 1e+19, 1e+20, 1e+21], "seebeck_coefficient_microvolt_per_K": {"300 K": [704, 506, 307, 101], "600 K": [730, 531, 332, 121], "900 K": [742, 543, 344, 134]}, "seebeck_coefficient_with_scattering_by_density_of_states_microvolt_per_K": {"300 K": [662, 464, 265, 61], "600 K": [709, 510, 311, 101], "900 K": [728, 530, 330, 122]}, "seebeck_coefficient_by_axis_microvolt_per_K": {"best conducting": {"300 K": [702, 504, 305, 97], "600 K": [728, 530, 330, 119], "900 K": [742, 544, 344, 135]}, "second": {"300 K": [706, 507, 308, 103], "600 K": [731, 533, 333, 122], "900 K": [740, 541, 342, 130]}, "third": {"300 K": [714, 516, 317, 114], "600 K": [737, 539, 339, 128], "900 K": [744, 545, 346, 134]}}, "conductivity_over_relaxation_time_1e18_per_ohm_m_s": {"300 K": [0.0011, 0.011, 0.11, 0.75], "600 K": [0.00047, 0.0047, 0.045, 0.36], "900 K": [0.00029, 0.0029, 0.029, 0.23]}, "conductivity_over_relaxation_time_by_axis_1e18_per_ohm_m_s": {"best conducting": {"300 K": [0.002, 0.02, 0.19, 1.3], "600 K": [0.00083, 0.0082, 0.081, 0.63], "900 K": [0.00052, 0.0052, 0.051, 0.41]}, "second": {"300 K": [0.001, 0.01, 0.1, 0.72], "600 K": [0.00045, 0.0045, 0.044, 0.35], "900 K": [0.00028, 0.0028, 0.028, 0.23]}, "third": {"300 K": [0.00027, 0.0027, 0.026, 0.2], "600 K": [0.00012, 0.0012, 0.012, 0.099], "900 K": [8e-05, 0.0008, 0.0079, 0.065]}}, "fermi_level_below_the_valence_band_top_eV": {"300 K": [-0.18, -0.12, -0.06, 0.01], "600 K": [-0.4, -0.28, -0.16, -0.03], "900 K": [-0.62, -0.44, -0.26, -0.07]}, "conductivity_mass_in_electron_masses": {"300 K": [26, 26, 27, 37], "600 K": [60, 61, 62, 79], "900 K": [96, 96, 98, 120]}, "seebeck_mass_in_electron_masses": {"300 K": [5.1, 5.1, 5.0, 3.6], "600 K": [3.1, 3.1, 3.0, 2.3], "900 K": [2.3, 2.3, 2.2, 1.7]}, "highest_power_factor_over_relaxation_time_1e10_W_per_m_K2_s": {"300 K": 1.3, "600 K": 0.73, "900 K": 0.53}, "doping_at_that_power_factor_per_cm3": {"300 K": 3e+20, "600 K": 4e+20, "900 K": 5e+20}, "seebeck_coefficient_at_that_power_factor_microvolt_per_K": {"300 K": 203, "600 K": 205, "900 K": 207}, "gap_of_these_bands_eV": 2.07}, "ground_state": {"method": "r²SCAN+rVV10", "program": "dft", "energy_above_hull_meV_per_atom": 233, "magnetic_order": "none"}, "notes_on_the_results": {"notes": ["The holes are so heavy that they may hop rather than move in bands, which the calculation assumes.", "The bands have a gap of 2.07 eV, against a gap of 2.07 eV without spin–orbit coupling.", "Within 0.3 eV of their top, the valence bands have maxima at Γ (one valley)."]}, "run_times": {"this_property": ["r²SCAN single point (36 atoms, 36 k-points): 12 s on 4 vCPUs (AMD EPYC).", "r²SCAN single point (36 atoms, 135 k-points): 11 s on 16 vCPUs (AMD EPYC).", "r²SCAN single point with band energies, 2 runs (36 atoms, 36 k-points): 9 s (bands at 37 k-points) and 12 s (bands at 68 k-points) on 16 vCPUs (AMD EPYC).", "r²SCAN+SOC single point with band energies, 2 runs (36 atoms, 36 k-points): 35 s (bands at 46 k-points) and 38 s (bands at 36 k-points) on 16 vCPUs (Intel Xeon).", "BoltzTraP2, band interpolation and Boltzmann transport (36 atoms, 10 bands, 46 irreducible k-points): 3 s on 4 vCPUs (AMD EPYC).", "BoltzTraP2, band interpolation and search for valleys (36 atoms, 10 bands, 46 irreducible k-points): 2 s on 4 vCPUs (AMD EPYC).", "Together these used 29 vCPU-minutes."]}}